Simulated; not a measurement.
{"formula": "NbP", "space_group": "I4_1md", "property": "core-level binding energy in X-ray photoemission", "of": {"line": "Nb 3d5/2"}, "method": {"name": "HSE06 without the valence electrons' spin–orbit coupling, with a core electron lifted to the Fermi level on one atom in a supercell of 36 atoms, and the valence electrons relaxed (ΔSCF)", "program": "dft", "known_error": "In our tests without moments, this calculation in HSE06 put 15 measured lines of elements past Ti too low by 0.4 to 2.8 eV, so only differences between one element's crystals should be set against measurements."}, "notes": ["The energies are the calculation's own, with no measured line to set their scale. In the supercell, the DFT code's search for a lower state of the electrons was off. Satellites, vibrations and surfaces are left out."], "caution": "Some of these results are doubtful; see the notes after them.", "values": {"binding_energy_from_the_fermi_level_eV": 202.15, "counted_from": "the Fermi level"}, "structure": {"cell": {"a": 3.34, "c": 11.449}, "sites": [["Nb", "4a", 0, 0, 0], ["P", "4a", 0, 0, 0.4171]], "relaxed_in": "r²SCAN", "starting_structure": "a calculated one from the Materials Project"}, "ground_state": {"method": "r²SCAN", "program": "dft", "energy_above_hull_meV_per_atom": 0, "magnetic_order": "none"}, "notes_on_the_results": {"notes": ["The crystal has few states at the Fermi level, so the lifted electron may raise that level in the supercell, and the energy with it. In r²SCAN such crystals' lines lay up to 0.8 eV above those with the electron taken out.", "The same calculation in plain r²SCAN gives 203.48 eV. Part of that difference is the core's own, and alike in all of the element's crystals.", "The remaining notes are on the crystal's structure and ground state.", "The ground state's bands, in r²SCAN, touch or overlap only slightly, and that functional can close a real gap."]}, "run_times": {"this_property": ["HSE06 single point (4 atoms, 400 k-points): 61 s on 16 vCPUs (AMD EPYC).", "HSE06 ΔSCF core-level binding energy from a ground state and a spin-polarised core-hole run (36 atoms, 45 k-points): 14 min on 32 vCPUs (AMD EPYC).", "r²SCAN single point (4 atoms, 405 k-points): 21 s on 4 vCPUs (Intel Xeon).", "r²SCAN ΔSCF core-level binding energy from a ground state and a spin-polarised core-hole run (36 atoms, 45 k-points): 75 s on 16 vCPUs (AMD EPYC).", "Together these used 7.9 vCPU-hours."]}}